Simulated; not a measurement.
{"formula": "Ca8Al3", "space_group": "P-1", "property": "pair of antisites", "of": {"defect": "Al and Ca on each other's sites", "charge": 0}, "method": {"name": "r²SCAN supercell, relaxed in a fixed cell", "program": "dft", "known_error": "It wasn't checked against measurement; in our tests larger cells changed it by up to 0.52 eV, and may change it by more where the two atoms aren't neighbours or leave their sites."}, "notes": ["Two nearby atoms of unlike elements, from among Al and Ca, were exchanged in a ferromagnetic supercell of 66 atoms that repeats every 12.1 Å, and all atoms were relaxed in the fixed cell.", "An element's sites are numbered in the order in which the structure lists them."], "caution": "The crystal's structure or ground state is in some doubt; see the notes after the results.", "values": {"energy_to_exchange_two_nearby_atoms_eV": 1.5}, "structure": {"cell": {"a": 9.463, "b": 9.54, "c": 9.608, "alpha": 99.04, "beta": 100.94, "gamma": 119.75}, "sites": [["Ca", "2i", 0.033, 0.702, 0.1494], ["Ca", "2i", 0.0439, 0.7102, 0.7969], ["Ca", "2i", 0.1677, 0.122, 0.3901], ["Ca", "2i", 0.2018, 0.4974, 0.6107], ["Ca", "2i", 0.2742, 0.152, 0.8004], ["Ca", "2i", 0.3793, 0.4006, 0.149], ["Ca", "2i", 0.4206, 0.7687, 0.3937], ["Ca", "2i", 0.4622, 0.0612, 0.1707], ["Al", "1a", 0, 0, 0], ["Al", "1h", 0.5, 0.5, 0.5], ["Al", "2i", 0.1762, 0.8403, 0.5262], ["Al", "2i", 0.3267, 0.6623, 0.9998]], "relaxed_in": "r²SCAN", "starting_structure": "a calculated one from the Materials Project"}, "ground_state": {"method": "r²SCAN", "program": "dft", "energy_above_hull_meV_per_atom": 0, "magnetic_order": "ferromagnetic", "kind_of_order_is_decided_in_this_method": false}, "notes_on_the_results": {"notes": ["The cheapest pair that stays exchanged is Al1–Ca5 (3.40 Å), whose exchange takes 1.50 eV.", "The mean distance to the atoms that were nearest to each site goes from 3.46 to 3.61 Å with Ca on Al1's site (9 Ca and 1 Al, which end at 3.33 to 3.81 Å) and from 3.40 to 3.22 Å with Al on Ca5's site (4 Ca and 2 Al, which end at 2.90 to 3.45 Å). Those atoms are each site's nearest before the swap, and needn't be so afterwards. The only distance that shortens by 0.4 Å or more, to under 3.6 Å, is Al–Ca, from 3.92 to 3.47 Å.", "It changes the crystal's net moment by −0.18 μB.", "A learned potential (PET-OMat) gave DFT its first guesses, and found no other low minimum by pushing the atoms around this pair, leaving aside any in which it goes back. Also relaxed: Al1–Ca2 (3.37 Å), 0.09 eV higher; Al4–Ca2 (3.27 Å), 0.28 eV higher; Al4–Ca5 (3.26 Å), 0.36 eV higher; Al3–Ca2 (3.25 Å), 0.43 eV higher; Al3–Ca5 (3.24 Å), 0.44 eV higher; Al4–Ca8 (3.35 Å), 0.52 eV higher; Al4–Ca6 (3.26 Å), 0.56 eV higher; Al4–Ca8 (3.32 Å), 0.57 eV higher; Al3–Ca6 (6.26 Å), 0.58 eV higher; Al4–Ca1 (3.25 Å), 0.61 eV higher; Al1–Ca6 (3.50 Å), 0.61 eV higher; Al3–Ca3 (3.20 Å), 0.63 eV higher; and 38 more. Part of that comparison is only on the relaxation's coarser k-points. Al3–Ca7 (3.14 Å), Al2–Ca3 (3.21 Å) and Al2–Ca7 (3.26 Å) don't count, since on relaxing one of the two atoms goes back to its own site. Further pairs were relaxed only with that potential, which puts Al3–Ca6 (6.63 Å), Al4–Ca3 (6.37 Å), Al2–Ca1 (6.46 Å) and 3 more higher, though it can misrank them, but can't rule out Al4–Ca3 (6.46 Å).", "The remaining notes are on the crystal's structure and ground state.", "The magnetic order is undecided, since a rougher run with opposed spins, which are slight within the atomic spheres, ended near or below parallel spins and wasn't followed up. DFT often gives a metal weak moments that the real one lacks, so this one's may not be real."]}, "run_times": {"this_property": ["The learned potential PET-OMat, relaxations of a supercell with an antisite pair, 2 runs (66 atoms): 42 s (3 defect positions) and 3.7 min (58 defect positions) on 16 vCPUs (AMD EPYC).", "r²SCAN relaxation in a fixed cell, 51 runs (66 atoms, 12 k-points, spin-polarised): from 5.1 min (4 steps) to 38 min (14 steps) on 16 vCPUs, summing to 13 h.", "r²SCAN single point, 6 runs (spin-polarised): from 50 s (22 atoms, 36 k-points) to 36 min (66 atoms, 72 k-points) on 16 vCPUs, summing to 2.0 h.", "Together these used 237 vCPU-hours.", "Its runs, timed or not, include those on the perfect crystal."]}}